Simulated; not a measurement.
{"formula": "AgRuF6", "space_group": "R-3", "property": "band gap", "method": {"name": "HSE06, without phonons or spin–orbit coupling", "program": "dft", "known_error": "In our one test on a magnet of a 4d or 5d metal HSE06's gap was about 2 eV wider than the measured one, and in 44 magnetic insulators of 3d metals it missed by 0.7 eV on average."}, "notes": ["Whether the gap is direct is judged in the zone of the magnetic cell, which is twice as large as the crystal's primitive cell and folds its bands.", "The remaining notes are on the crystal's structure and ground state.", "r²SCAN can choose the wrong magnetic order, or give one to a crystal that really has none."], "caution": "The crystal's structure or ground state is in some doubt; see the notes after the results.", "structure": {"cell": {"a": 5.192, "c": 15.069}, "sites": [["Ag", "3a", 0, 0, 0], ["Ru", "3b", 0, 0, 0.5], ["F", "18f", 0.0174, 0.3022, 0.4274]], "relaxed_in": "r²SCAN", "starting_structure": "a calculated one from the Alexandria database"}, "values": {"band_gap_eV": 2.01, "gap_type": "direct", "least_direct_gap_eV": 2.01}, "ground_state": {"method": "r²SCAN", "program": "dft", "energy_above_hull_meV_per_atom": 0, "band_gap_eV": 1.01, "magnetic_order": "antiferromagnetic"}, "notes_on_the_results": {"notes": ["The remaining notes are on the crystal's structure and ground state.", "The ground state leaves out spin–orbit coupling, which is strong on Ru, and can change or remove the moments, and with them the order and any gap."]}, "run_times": {"this_property": ["HSE06 single point with band energies (16 atoms, 30 k-points, bands at 8 k-points, spin-polarised): 61 s on 16 vCPUs (AMD EPYC)."]}}